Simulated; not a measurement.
{"title": "A matched pair for the selective deposition of Si₃N₄: SiH₃(NSi₂H₆), with aniline as the inhibitor, on Cu(111) and on SiOCH", "precursor": "SiH₃(NSi₂H₆) [trisilylamine]", "inhibitor": "aniline", "co-reactant": "NH₃ [ammonia]", "series": ["Selective deposition: each precursor, after aniline, on two surfaces. The first is bare Cu(111), and the second is methylated amorphous SiO₂ (a model of SiOCH), with 2.8 Si–CH₃ and 1.4 OH per nm²"], "method": "Plane-wave PAW DFT, on periodic slabs. Learned potentials quenched any glass and proposed the poses and paths, and r²SCAN+rVV10 refined the lowest, so it gives the structures, bond lengths and charges. The other functionals' energies are single points on those structures, with hybrids only where the slab has a gap. A lower pose or path may exist, and only a few sorts of first reaction were searched. On a layer those were up to three sorts at what is left of the surface, and one attack on the inhibitor.", "known_errors": "Such calculations failed our test of whether they predict a measured selectivity. A kinetic rule, which we fixed beforehand, turned their energies into a call of growth on one surface, on the other, or with no selectivity. It was right for 22 of 50 published cases (44%), where always saying “no selectivity” is right for 25. Of the 25 selective cases it got 6 and had 3 backwards, and it called 9 of the other 25 selective. Where all the functionals agreed it was right for 19 of 38. On 24 further cases it got 11, as does that same guess. This tests the slabs, the energies and that rule together, and says nothing of any one energy's accuracy. The simpler comparisons of rates that are given here weren't tested themselves, and neither they nor the methods' agreement should be read as a forecast of whether or where a film grows. Each surface is one small, ideal patch, which is taken to stay as it is. A rate is that of the most reactive site that was found, however scarce, so a face with few such sites can seem as reactive as one with many. Steps, grain boundaries, dirt, later reactions, the precursor's decomposition in the gas and the growth of nuclei are left out, so a ratio of first steps' rates isn't a film's selectivity. This method's transition states missed our check against measurements: r²SCAN+rVV10 put 18 of 19, mostly of small molecules on silicon and metals, lower against the gas than experiments do, and was off by 0.38 eV on average (76% of their mean size, or 3.7 decades in a rate at 250 °C), and rev-vdW-DF2 by 0.30 eV (59%). A second check judged r²SCAN+rVV10's mean errors by pass marks that we fixed beforehand. Its measurements are mostly of small molecules, and its desorptions mostly of weakly bound ones, near 200 K. The 55 free-energy barriers to desorption from metals were 22% off, mostly too high, which passes, but is no better than guessing one value for all (rev-vdW-DF2 was 30% off, mostly too low, and misses). Without Au and Ag r²SCAN+rVV10's error is 32%, which would miss. The 31 on bare oxides and graphite were 18% off, which passes (rev-vdW-DF2 was 29% off, and misses). The 20 prefactors of desorption were 1.5 decades off, mostly too high, which only just passes, but is no better than guessing one value for all. The 16 free-energy barriers to a first reaction on metals were 26% off, mostly too low, which misses (rev-vdW-DF2 was 26% off, mostly too low, and misses). The 14 free-energy barriers to a layer's decomposition on metals were 51% off, mostly too high, which misses, and is no better than guessing one value for all (rev-vdW-DF2 was 50% off, and misses). The worst was four times too high, in a perfect layer that left its fragments no free site, and 3 more layers gave no value. The 10 chances that a precursor reacts at a collision were 4.2 decades off, too high in 8, which misses, and is no better than guessing one value for all (rev-vdW-DF2 was 4.0 decades off, too high in 8, and misses). About half of those references are our estimates from the dose that saturates a face, whereas the calculation is for its best site. The 12 chances that H₂ or CH₄ reacts at a collision with a metal were 1.6 decades off, too high in 12, which passes (rev-vdW-DF2 was 1.0 decades off, too high in 10, and passes). The 43 full layers' densities were 27% off, which misses. On metals the outcome was right for 42 of 43 molecules that react on heating, and 18 of 27 that leave whole, which misses. Another 5 of its slowest cases hadn't ended. No rate was checked for a precursor of Mo, Ru or Hf, on a native oxide, or for any precursor on a layer. The SiOCH slab may not be in its lowest form. ", "definitions": "Energies are electronic ones, in eV, with no zero-point term. A binding energy, a top and a reaction energy count from the surface and the molecule apart, and are negative where they lie lower. A reaction's top is its highest saddle, or what stands in for one, and its products may lie higher still. Its barrier is that top above the whole molecule's bound state, as it's given. No barrier was searched between that state and the gas or a path's start, so the desorption barrier is taken as the binding's size. A reaction's values are those of the site where its path was followed, and its product may lie lower at another. A table of the fastest reaction's rates takes each method's own fastest at each temperature. But on a layer each reaction's way in from the gas was followed too, and gives the top where it's the harder step. A layer's loss counts from the intact layer, with any co-reactant apart. It's that of one of the better-held molecules, so a weaker one may go sooner, and the last ones later. A method that has no value for it is given r²SCAN+rVV10's in the fates. Those and the uptakes are a freshly dosed layer's, before any co-reactant. A star marks what is bound to the surface, and ·H a molecule or ligand that has taken up a hydrogen.", "rates": {"about": "Rates are by transition-state theory, from each named method's energies on r²SCAN+rVV10's structures, with a value for each temperature. The spread is the range of the methods' logarithms. rev-vdW-DF2 and optB88-vdW are close kin, so their agreement shows little. Gases are ideal, with their translation, rigid rotation, symmetry number and spin. Calculated vibrations are r²SCAN+rVV10's harmonic ones, of the whole molecule and of the surface's light atoms that it engages. A small imaginary one counts as real, and any under 50 cm⁻¹ is raised to that. Vibrations from the clean face are r²SCAN+rVV10's harmonic ones for the same sort of state without the inhibitor, so they leave out any entropy that crowding takes. Estimated vibrations come from a rule of ours, which turns a gas's rigid motions into soft vibrations and is fitted to calculated ones, so their prefactors are only typical ones. On 919 calculated states, most of them outside that fit, it misses the free energy's thermal part by 12% on average (about 13-fold in a rate at 280 °C), and by far more with bulky ligands, so it's shifted to match a like calculated state where there is one. Every site is taken to cover 0.2 nm², to match the calculated one, to ignore its neighbours and to trap each molecule that strikes it while it's empty. Desorption follows from that by detailed balance. “At once” marks a constant over kT/h, about 10¹³ s⁻¹, where this theory fails and no spread is given. A reaction's rate is how fast an unreacted site is converted for good, if that were its only reaction. A product can fall back until its by-product leaves, or until a further step uses it up, which is assumed to take a second. Only the time that a site spends unreacted is counted, so a rate can exceed that step's. A layer's group that leaves as a molecule counts as lost only once it's in the gas. An H atom that splits off an arriving molecule on a metal is assumed not to return. The rate includes the wait for a molecule, so it can't exceed the collisions, and methods that all reach that limit may still differ on the barrier. Tunnelling, other conformers and a weakly bound molecule's free gliding are left out, so the spread isn't the whole error. These are single steps on an ideal face, and not rates of growth.", "celsius": [150, 250, 350], "pressures_Pa": {"precursor": 10, "inhibitor": 100, "co-reactant": 100}}, "surfaces": {"Cu(111)": {"is": "bare Cu(111)", "work_function_eV": {"r²SCAN+rVV10": 4.93}}, "SiOCH": {"is": "methylated amorphous SiO₂ (a model of SiOCH), with 2.8 Si–CH₃ and 1.4 OH per nm²", "note": "This is one patch of 1.5 nm² of one glass, whose sites differ from each other and from other patches'. It has strained small rings, and hollows about 5 Å deep. Its methyls are all on top, where a real low-k film also has them inside, and often pores.", "slab's_band_edges_from_the_vacuum_eV": {"r²SCAN+rVV10": {"highest_filled": -7.73, "lowest_empty": -1.43}, "HSE06-D3(BJ)": {"highest_filled": -8.57, "lowest_empty": -1.24}}}}, "precursor_on_the_clean_surfaces": {"Cu(111)": {"cell": "0.88 nm², 64 atoms before the gas, 4×4 k-points and 510 eV", "whole_molecule": {"held_by": "6 bonds between its Si and the face's Cu and 4 bonds between its H and the face's Cu", "shortest_distances_Å": {"its Si to the face's Cu": 2.36, "its H to the face's Cu": 1.62}, "its_most_stretched_bond": "Si–H, by 12%", "bader_charge_of_the_bound_molecule_e": -0.18, "binding_energy_eV": {"r²SCAN+rVV10": -1.33, "rev-vdW-DF2": -0.59, "optB88-vdW": -0.3, "spread": "1.03 eV (77%)"}, "vibrations": "calculated", "desorption": {"log10_prefactor_per_second_at_250_C": 19.1, "log10_rate_constant_per_second": {"r²SCAN+rVV10": [2.7, 5.8, 7.9], "rev-vdW-DF2": [11.5, 13.0, "at once"], "optB88-vdW": ["at once", "at once", "at once"]}}}, "fastest_reaction_by_r²SCAN+rVV10_at_250_C": {"equation": "SiH₃(NSi₂H₆) → SiH₂(NSi₂H₆)* + H*", "doubts": ["Some of these results are doubtful; see the notes after them."], "sort": "scission of its Si–H bond", "lengths_at_its_top_Å": {"Si–H, parting": 1.85}, "bader_charge_of_the_gas's_atoms_at_its_end_e": -0.43, "reaction_energy_eV": {"r²SCAN+rVV10": -1.83, "rev-vdW-DF2": -1.06, "optB88-vdW": -0.78, "spread": "1.05 eV (57%)"}, "vibrations": "calculated", "log10_prefactor_per_second_at_250_C": 13.0, "notes_on_the_results": {"doubts": ["By r²SCAN+rVV10 at 250 °C its H could return within a second, so its rate holds only if that H is carried off.", "Its reaction energy is that of a lower form of the product, to which no way was calculated."]}}, "other_reactions": [{"equation": "SiH₃(NSi₂H₆) → SiH₃* + NSi₂H₆*", "r²SCAN+rVV10": {"reaction_energy_eV": -0.99}, "notes_on_the_results": {"doubts": ["At 250 °C its product mostly falls back."]}}]}, "SiOCH": {"cell": "1.45 nm², 109 atoms before the gas, 1×1 k-points and 540 eV", "whole_molecule": {"held_by": "no bond or hydrogen bond, going by distances", "shortest_distances_Å": {"its Si to the face's O": 3.25}, "bader_charge_of_the_bound_molecule_e": 0.02, "binding_energy_eV": {"r²SCAN+rVV10": -0.53, "rev-vdW-DF2": -0.54, "optB88-vdW": -0.77, "HSE06-D3(BJ)": -0.73, "ωB97M-V": -0.62, "spread": "0.24 eV (45%)"}, "vibrations": "calculated", "desorption": {"log10_prefactor_per_second_at_250_C": 16.7, "log10_rate_constant_per_second": {"r²SCAN+rVV10": [11.7, 12.7, "at once"], "rev-vdW-DF2": [11.6, 12.6, "at once"], "optB88-vdW": [8.8, 10.3, 11.3], "HSE06-D3(BJ)": [9.3, 10.7, 11.7], "ωB97M-V": [10.6, 11.8, 12.5], "spread": [2.9, 2.4, null]}}}, "fastest_reaction_by_r²SCAN+rVV10_at_250_C": {"equation": "O–H* + SiH₃(NSi₂H₆) → O–SiH₃* + disilazane", "sort": "exchange of its NSi₂H₆ with the face's O–H", "lengths_at_its_top_Å": {"O–H, parting": 1.39, "H–N, forming": 1.14, "Si–O, forming": 2.25}, "reaction_energy_with_the_by_product_in_the_gas_eV": {"r²SCAN+rVV10": -0.57, "rev-vdW-DF2": -0.55, "optB88-vdW": -0.63, "HSE06-D3(BJ)": -0.6, "ωB97M-V": -0.59, "spread": "0.08 eV (14%)"}, "desorption_barrier_of_the_by_product_eV": {"r²SCAN+rVV10": 0.38, "rev-vdW-DF2": 0.36, "optB88-vdW": 0.52, "HSE06-D3(BJ)": 0.51, "ωB97M-V": 0.43, "spread": "0.16 eV (42%)"}, "vibrations": "calculated", "log10_prefactor_per_second_at_250_C": 11.3}, "other_reactions": [{"equation": "O–H* + SiH₃(NSi₂H₆) → O–SiH₂(NSi₂H₆)* + H₂", "r²SCAN+rVV10": {"reaction_energy_with_the_by_product_in_the_gas_eV": -1.42}}]}}, "inhibitor_on_the_clean_surfaces": {"Cu(111)": {"cell": "0.88 nm², 64 atoms before the gas, 4×4 k-points and 510 eV", "whole_molecule": {"held_by": "1 bond between its N and the face's Cu", "shortest_distances_Å": {"its N to the face's Cu": 2.21}, "bader_charge_of_the_bound_molecule_e": 0.06, "binding_energy_eV": {"r²SCAN+rVV10": -1.18, "rev-vdW-DF2": -0.86, "optB88-vdW": -0.96, "spread": "0.32 eV (27%)"}, "vibrations": "calculated", "desorption": {"log10_prefactor_per_second_at_250_C": 17.2, "log10_rate_constant_per_second": {"r²SCAN+rVV10": [4.3, 6.8, 8.4], "rev-vdW-DF2": [8.1, 9.8, 11.0], "optB88-vdW": [6.9, 8.9, 10.2], "spread": [3.8, 3.0, 2.6]}}}, "fastest_reaction_by_r²SCAN+rVV10_at_250_C": {"equation": "aniline → NHPh* + H*, by N–H scission", "doubts": ["Some of these results are doubtful; see the notes after them."], "sort": "scission of its N–H bond", "lengths_at_its_top_Å": {"N–H, parting": 1.62}, "bader_charge_of_the_gas's_atoms_at_its_end_e": -0.78, "vibrations": "calculated", "log10_prefactor_per_second_at_250_C": 12.5, "notes_on_the_results": {"doubts": ["By r²SCAN+rVV10 at 250 °C its H could return within a second, so its rate holds only if that H is carried off.", "Its reaction energy is that of a lower form of the product, to which no way was calculated."]}}, "other_reactions": [{"equation": "aniline → C₆H₆N* + H*, by C–H scission"}]}, "SiOCH": {"cell": "1.45 nm², 109 atoms before the gas, 1×1 k-points and 540 eV", "whole_molecule": {"held_by": "1 hydrogen bond between its N and the face's H and 1 hydrogen bond between its H and the face's O", "shortest_distances_Å": {"its N to the face's H": 1.87, "its H to the face's O": 2.24}, "bader_charge_of_the_bound_molecule_e": 0.06, "binding_energy_eV": {"r²SCAN+rVV10": -0.93, "rev-vdW-DF2": -0.91, "optB88-vdW": -1.13, "HSE06-D3(BJ)": -1.05, "ωB97M-V": -0.98, "spread": "0.22 eV (24%)"}, "vibrations": "calculated", "desorption": {"log10_prefactor_per_second_at_250_C": 17.6, "log10_rate_constant_per_second": {"r²SCAN+rVV10": [7.8, 9.7, 10.9], "rev-vdW-DF2": [8.1, 9.9, 11.1], "optB88-vdW": [5.4, 7.8, 9.3], "HSE06-D3(BJ)": [6.3, 8.5, 9.9], "ωB97M-V": [7.2, 9.2, 10.5], "spread": [2.7, 2.1, 1.8]}}}, "fastest_reaction_by_r²SCAN+rVV10_at_250_C": {"equation": "aniline → NHPh* + H*, by N–H scission, opening one of the face's Si–O bonds", "doubts": ["Some of these results are doubtful; see the notes after them."], "sort": "scission of its N–H bond", "lengths_at_its_top_Å": {"N–H, parting": 1.48, "O–Si, parting": 1.95, "H–O, forming": 1.08, "N–Si, forming": 1.84}, "bader_charge_of_the_gas's_atoms_at_its_end_e": -0.11, "vibrations": "calculated", "log10_prefactor_per_second_at_250_C": 12.2, "notes_on_the_results": {"doubts": ["By r²SCAN+rVV10 at 250 °C its product mostly falls back, so its rate rests on the assumed further step, and would be higher if that is quicker."]}}, "other_reactions": [{"equation": "OH* + aniline → NHPh* + H₂O", "r²SCAN+rVV10": {"reaction_energy_with_the_by_product_in_the_gas_eV": 0.24}}]}}, "inhibitor_layers": {"Cu(111)": {"form": "a layer of C₆H₆N from aniline, held by N–Cu bonds (aniline → C₆H₆N* + ½ H₂)", "height_Å": 6.4, "bonds_to_the_face": {"N–Cu": {"for_each_molecule": 2.0, "mean_Å": 2.04}}, "share_of_the_face_hidden_from_above": 1.0, "widest_opening_from_above_Å": 0.1, "widest_opening_with_one_missing_Å": 1.8, "energy_of_adding_the_first_eV": {"r²SCAN+rVV10": -0.46, "rev-vdW-DF2": -0.1, "optB88-vdW": -0.18, "spread": "0.36 eV (78%)"}, "loss_by_NH₃": {"equation": "C₆H₆N* + NH₃ → aniline + NH₂*", "doubts": ["Some of these results are doubtful; see the notes after them."], "reaction_energy_with_the_by_product_in_the_gas_eV": {"r²SCAN+rVV10": 0.38, "rev-vdW-DF2": 0.26, "optB88-vdW": 0.44, "spread": "0.18 eV (47%)"}, "vibrations": "calculated", "log10_rate_per_molecule_per_second": {"r²SCAN+rVV10": [-4.9, -3.5, -2.5], "rev-vdW-DF2": [-5.3, -3.8, -2.7], "optB88-vdW": [-4.9, -3.4, -2.4], "spread": [0.4, 0.4, 0.3]}, "notes_on_the_results": {"doubts": ["The layer is crowded, in that its weakest molecule gains 0.6 eV less than a lone one in r²SCAN+rVV10. Any one molecule's loss can relieve that, so a fast loss may only thin the layer."]}}, "notes_on_the_results": {"doubts": ["At 200 °C, with the inhibitor at 100 Pa and what it gives off at 0.1 Pa, this layer's free energy is about 1.2 eV a cell above that of the clean face, by r²SCAN+rVV10 and a lone molecule's thermal terms. So it would fill only with more of the inhibitor, or less of that gas."]}}, "SiOCH": {"form": "a layer of C₆H₆N and H from aniline, held by N–Si bonds, in which each molecule has opened one of the face's own bonds (aniline → C₆H₆N* + H*)", "doubts": ["Some of these results are doubtful; see the notes after them."], "height_Å": 5.3, "bonds_to_the_face": {"N–Si": {"for_each_molecule": 1.0, "mean_Å": 1.73}}, "hydrogen_bonds": {"the face's O–H to its N": {"for_each_molecule": 0.2, "mean_Å": 1.81}}, "share_of_the_face_hidden_from_above": 0.88, "widest_opening_from_above_Å": 2.2, "widest_opening_with_one_missing_Å": 3.1, "face's_protons_left_in_the_cell": {"O–H": 8}, "energy_of_adding_the_first_eV": {"r²SCAN+rVV10": -0.95, "rev-vdW-DF2": -0.88, "optB88-vdW": -1.04, "HSE06-D3(BJ)": -1.04, "ωB97M-V": -0.98, "spread": "0.16 eV (17%)"}, "notes_on_the_results": {"doubts": ["By r²SCAN+rVV10 this form wouldn't be taken up in 100 s at 100 Pa and then stay for a second, between 100 and 300 °C, so the layer may not form.", "Its first molecule's energy is -0.95 eV in r²SCAN+rVV10, where the separate calculation of its reactions on the clean face gave -0.54, at another site or in another pose or cell.", "The layer with a hole lies 0.5 eV above the best packing of as many molecules, and one of its face's atoms is 3.3 Å from its place on the clean face. So the hole may be more reactive than a site that was never filled."]}}}, "precursor_on_a_full_layer": {"Cu(111)": {"note": "These take the layer as given, though r²SCAN+rVV10 doesn't show it to stay at 350 °C.", "not_searched": ["The products of scission of its Si–H bond didn't keep their bonds as DFT relaxed them."], "whole_molecule": {"held_by": "no bond or hydrogen bond, going by distances", "shortest_distances_Å": {"its Si to an inhibitor's H": 3.11}, "height_of_its_Si_above_the_undisturbed_layer's_highest_heavy_atom_Å": 3.5, "bader_charge_of_the_bound_molecule_e": 0.01, "binding_energy_eV": {"r²SCAN+rVV10": -0.32, "rev-vdW-DF2": -0.34, "optB88-vdW": -0.5, "spread": "0.18 eV (56%)"}, "vibrations": "estimated", "desorption": {"log10_rate_constant_per_second": {"r²SCAN+rVV10": ["at once", "at once", "at once"], "rev-vdW-DF2": ["at once", "at once", "at once"], "optB88-vdW": [11.5, 12.4, 13.0]}}}}, "SiOCH": "It wasn't calculated, since this layer isn't shown to stay at any of these temperatures, by any of the methods."}, "precursor_on_a_layer_with_one_molecule_missing": {"Cu(111)": {"note": "These take the layer as given, though r²SCAN+rVV10 doesn't show it to stay at 350 °C.", "whole_molecule": {"held_by": "no bond or hydrogen bond, going by distances", "shortest_distances_Å": {"its Si to an inhibitor's H": 3.01}, "height_of_its_Si_above_the_undisturbed_layer's_highest_heavy_atom_Å": 2.9, "bader_charge_of_the_bound_molecule_e": 0.0, "binding_energy_eV": {"r²SCAN+rVV10": -0.33, "rev-vdW-DF2": -0.32, "optB88-vdW": -0.51, "spread": "0.19 eV (58%)"}, "vibrations": "estimated", "desorption": {"log10_rate_constant_per_second": {"r²SCAN+rVV10": ["at once", "at once", "at once"], "rev-vdW-DF2": ["at once", "at once", "at once"], "optB88-vdW": [11.3, 12.3, 12.9]}}}, "fastest_reaction_by_r²SCAN+rVV10_at_250_C": {"equation": "SiH₃(NSi₂H₆) → SiH₂(NSi₂H₆)* + H*", "doubts": ["Some of these results are doubtful; see the notes after them."], "sort": "scission of its Si–H bond", "lengths_at_its_top_Å": {"Si–H, parting": 1.9}, "vibrations": "from the clean face and estimated", "log10_prefactor_per_second_at_250_C": 10.0, "notes_on_the_results": {"doubts": ["By r²SCAN+rVV10 at 250 °C its H could return within a second, so its rate holds only if that H is carried off.", "Its saddle wasn't followed down to the reactants and the products."]}}, "other_reactions": [{"equation": "SiH₃(NSi₂H₆) → SiH₃* + NSi₂H₆*, where the product has changes beyond this equation (1 H parted from the Si and 1 Si–N bond formed with an inhibitor's N)", "doubts": ["Some of these results are doubtful; see the notes after them."], "notes_on_the_results": {"doubts": ["At 250 °C its product mostly falls back.", "The search moved inhibitors by up to 2.5 Å across the face, and the energies include that. No barrier to those moves was calculated, so the layer may block more than this shows.", "Other bonds changed too, or an inhibitor was pushed up, and the energies include that."]}}, {"doubts": ["Some of these results are doubtful; see the notes after them."], "r²SCAN+rVV10": {"reaction_energy_with_the_by_product_in_the_gas_eV": -0.05}, "notes_on_the_results": {"doubts": ["Its top is a constrained structure, and no saddle.", "Its top is a structure with the whole precursor held where its way in between the inhibitors was hardest in the learned potential. That top, and so the barrier, are those of getting in between the inhibitors, and not of the change in bonds.", "The surface without what leaves was built afresh from the undisturbed layer, which gave a lower form than the search's own. No path to that form was searched.", "At its path's end the by-product is still bonded to a five-fold atom, so that is only an intermediate, and a higher saddle may follow.", "Other bonds changed too, or an inhibitor was pushed up, and the energies include that."]}}]}, "SiOCH": "It wasn't calculated, since this layer isn't shown to stay at any of these temperatures, by any of the methods."}, "comparison": {"about": "These are calculated steps on ideal slabs, and no forecast of whether or where a film grows, even where the methods agree. A rule that we built on such steps called 22 of 50 published cases of selective deposition rightly (44%), where always saying “no selectivity” gets 25. What follows comes from the same states as the rates above. The precursor's uptake is how often an empty site gains it for at least a second. Where the bound molecule stays that long, every collision is assumed to count, less any that a calculated saddle before that state turns back. Otherwise it's the collisions times the chance of its likeliest reaction that leaves its central atom there. It has a range where a product can fall back or carry that atom off, or where the whole molecule, if it ignored its neighbours, would fill most sites but leaves within a second, as the further step that uses that state up takes a second or no time. Where r²SCAN+rVV10 has a by-product leave within that second, its calculated exit is the further step, and gives no range. By our own criterion the inhibitor stays where a lone molecule takes the layer's form within 100 s at 100 Pa, and then can't return to the gas within a second. A form that loses an H to a metal, or an acidic one to a bare metallic nitride's N or a metal's adsorbed O (whose hop to the metal is assumed), stays instead unless it's over 0.2 eV uphill in free energy, with that H adsorbed or gone as H₂ at 0.1 Pa, and always where we lack the H's energy. The layer is then taken to be complete, unless heat removes one of its molecules, or takes one over the top of a scission on a metal (other than a β hydrogen's), within a second, which may only thin it, and the precursor then has no rate. Nor has it where a form that wouldn't last crosses such a top, or loses one of two fragments other than H, sooner than it returns to the gas. Otherwise, where no form stays the surface is taken to be clean, though a few molecules may still break there, and where only another form does, whose layer wasn't calculated, the precursor has no rate. A layer is full by our own cut-off on what a further molecule gains, and a missing molecule's site is as it was before the inhibitor came. Further bonds, cross-links and reactions of a molecule's leftover ligands are left out, and only a few sorts of loss were searched. A form that has given off a by-product is assumed not to return, though on a hydroxylated oxide it might, by taking a neighbouring OH's proton.", "the_inhibitor's_fate": {"Cu(111)": {"note": "These leave out its decomposition, which has no calculated rate.", "r²SCAN+rVV10": ["stays but may not fill its layer", "stays only if its by-product can't return", "doesn't stay"], "rev-vdW-DF2": ["doesn't stay", "doesn't stay", "doesn't stay"], "optB88-vdW": ["doesn't stay", "doesn't stay", "doesn't stay"]}, "SiOCH": {"r²SCAN+rVV10": ["doesn't stay by the paths that were found", "doesn't stay by the paths that were found", "doesn't stay"], "rev-vdW-DF2": ["doesn't stay by the paths that were found", "doesn't stay by the paths that were found", "doesn't stay"], "optB88-vdW": ["doesn't stay by the paths that were found", "doesn't stay by the paths that were found", "doesn't stay"], "HSE06-D3(BJ)": ["doesn't stay by the paths that were found", "doesn't stay by the paths that were found", "doesn't stay"], "ωB97M-V": ["doesn't stay by the paths that were found", "doesn't stay by the paths that were found", "doesn't stay"]}}, "log10_of_the_precursor's_uptake_on_Cu(111)_over_that_on_SiOCH": {"without the inhibitor": {"r²SCAN+rVV10": [11.2, 10.2, 9.4], "rev-vdW-DF2": [10.4, 9.1, 7.7], "optB88-vdW": [6.0, 4.7, 3.8], "spread": [5.2, 5.5, 5.6]}}, "at_250_C": {"the inhibitor": "By r²SCAN+rVV10, on Cu(111) the inhibitor stays only if its by-product can't return, and on SiOCH it doesn't stay by the paths that were found. On Cu(111) the layer's form lasts only if the H that it loses is carried off. On Cu(111) the full layer's free energy is about 1.7 eV a cell above that of the clean face, with its by-product at 0.1 Pa, so it may not fill. On Cu(111) no rate is given for the layer's loss by heat. By rev-vdW-DF2 and optB88-vdW, on Cu(111) it doesn't stay.", "without the inhibitor": "By r²SCAN+rVV10, on Cu(111) the precursor is taken up by reacting (SiH₃(NSi₂H₆) → SiH₂(NSi₂H₆)* + H*), at about 10^4 s⁻¹. On Cu(111) that holds only if the H that it loses doesn't return. On SiOCH the precursor is taken up by reacting (O–H* + SiH₃(NSi₂H₆) → O–SiH₃* + disilazane), at about 10^-6 s⁻¹. Its calculated uptake is at least tenfold faster on Cu(111) by all 3 methods."}}, "run_times": {"about": "Measured hours of all the calculations that this pair draws on, most of which other records share. A card is a GPU.", "programs": ["dft", "dft", "PET-MAD-S 1.6.0", "simple-dftd3 1.7"], "r²SCAN+rVV10": {"core_hours": 1054.24}, "rev-vdW-DF2": {"core_hours": 181.51}, "optB88-vdW": {"core_hours": 198.93}, "HSE06-D3(BJ)": {"core_hours": 19.84, "card_hours": 0.08}, "ωB97M-V": {"core_hours": 52.4, "card_hours": 0.16}, "searches, and other runs": {"core_hours": 604.51, "card_hours": 0.23}}}